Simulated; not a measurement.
{"formula": "EuYSi4N7", "space_group": "P6_3mc", "property": "band gap", "method": {"name": "HSE06, without phonons or spin–orbit coupling", "program": "our DFT code", "known_error": "In our tests on three rock-salt chalcogenides of divalent europium, HSE06's gap was 1 to 1.5 eV narrower than the measured one, and we have no test on its other compounds."}, "notes": ["With divalent europium this gap depends on the code: VASP's is usually about 0.3 eV narrower than our DFT code's.", "HSE06 with spin–orbit coupling isn't set up here for magnets.", "The remaining notes are on the crystal's structure and ground state.", "r²SCAN can make the volume of a compound of divalent Eu 5% too small.", "r²SCAN puts europium's filled 4f states too high, so the real gap may be much wider than r²SCAN's.", "r²SCAN can choose the wrong magnetic order, or give one to a crystal that really has none."], "caution": "The crystal's structure or ground state is in some doubt; see the notes after the results.", "structure": {"cell": {"a": 6.009, "c": 9.809}, "sites": [["Eu", "2b", "1/3", "2/3", 0], ["Y", "2b", "1/3", "2/3", 0.3672], ["Si", "2a", 0, 0, 0.4431], ["Si", "6c", 0.1736, 0.8264, 0.6764], ["N", "2a", 0, 0, 0.2526], ["N", "6c", 0.1527, 0.8473, 0.5037], ["N", "6c", 0.4886, 0.5114, 0.7276]], "relaxed_in": "r²SCAN", "starting_structure": "a calculated one from the Materials Project"}, "values": {"band_gap_eV": 2.78, "gap_type": "direct", "valence_top_at": "Γ", "conduction_bottom_at": "Γ", "least_direct_gap_eV": 2.78, "band_gap_with_spin_orbit_eV": null}, "ground_state": {"method": "r²SCAN", "program": "our DFT code", "energy_above_hull_meV_per_atom": 6, "band_gap_eV": 0.97, "magnetic_order": "ferromagnetic", "kind_of_order_is_decided_in_this_method": false}, "notes_on_the_results": {"notes": ["Both edges belong to the majority spin.", "The remaining notes are on the crystal's structure and ground state.", "The magnetic order is undecided, since the lowest states are too close to rank with confidence.", "The gap depends on the order: in r²SCAN and on the same k-points, another state, with opposed spins and no net moment, has a gap that is 0.07 eV wider."]}, "run_times": {"this_property": ["Our DFT code, HSE06 single point with band energies (26 atoms, 48 k-points, bands at 4 k-points, spin-polarised): 99 s on 16 vCPUs (AMD EPYC)."]}}